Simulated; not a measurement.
{"formula": "Pd3Au", "space_group": "Pmmn", "property": "relaxed structure and formation energy", "method": {"name": "r²SCAN", "program": "dft", "known_error": "On alloys and other crystals with few anions or none in our tests, it missed measured formation enthalpies by 0.05 eV per atom and volumes by 1.5% on average. Its competing phases and elements may have used any of our builds. Put on one zero, their energies agreed within 0.13 meV per atom in nine of ten, but about one magnetic run in fifty ended in another state."}, "notes": ["A learned potential took the relaxation's first steps, and DFT finished it. No distortion of lower symmetry was looked for, except any that an order of spins or orbitals brings, so the crystal may be unstable against one.", "The values with spin–orbit coupling rest on a further run, with no atom moved and the spins started along c. All the others leave it out.", "The hull is built from a list of measured and predicted phases of these elements, in the same method. Most of those were relaxed by a learned potential and then loosely by DFT, which in a few left the potential's cell as it was.", "In our tests the cohesive energies of 22 transition metals missed by 0.4 eV per atom on average, and a compound carries its elements' errors in proportion.", "The states at the Fermi level are averaged over about 0.1 eV.", "A label such as Pd1 counts that element's sites, in the structure's order.", "The formation energy is relative to fcc Pd (ferromagnetic in r²SCAN, unlike the real metal; the moments lower that metal by about 10 meV per Pd atom) and fcc Au."], "caution": "Some of these results are doubtful; see the notes after them.", "structure": {"origin_choice": 2, "cell": {"a": 4.664, "b": 5.57, "c": 4.818}, "sites": [["Pd", "2a", 0.25, 0.25, 0.1702], ["Pd", "4e", 0.25, 0.0008, 0.6664], ["Au", "2b", 0.25, 0.75, 0.1669]], "relaxed_in": "r²SCAN", "before_relaxation": {"source": "a calculated one from the Open Quantum Materials Database", "space_group": "Pmmn", "origin_choice": 2, "cell": {"a": 4.686, "b": 5.61, "c": 4.862}, "sites": [["Pd", "2a", 0.25, 0.25, 0.1694], ["Pd", "4e", 0.25, 0.0006, 0.6652], ["Au", "2b", 0.25, 0.75, 0.1658]]}}, "values": {"formation_energy_eV_per_atom": -0.029, "energy_above_hull_meV_per_atom": 27, "cohesive_energy_eV_per_atom": 3.96, "band_gap_eV": 0.0, "states_at_fermi_level_per_eV_per_atom": 1.13, "unenhanced_sommerfeld_coefficient_mJ_per_K2_per_mol_of_atoms": 2.65, "density_g_per_cm3": 13.7, "volume_Å3_per_atom": 15.64, "magnetic_order": "ferromagnetic", "kind_of_order_is_decided_in_this_method": true, "net_moment_μB_per_formula_unit": 0.8, "formation_energy_with_spin_orbit_eV_per_atom": -0.037, "band_gap_with_spin_orbit_eV": 0.0, "states_at_fermi_level_with_spin_orbit_per_eV_per_atom": 1.27, "dimensions_of_bonding": 3, "is_polar": false, "nearest_neighbours_Å": {"Pd–Pd": 2.76, "Pd–Au": 2.78}, "neighbours": {"Pd1": "8 Pd (2 at 2.76, 2 at 2.80 and 4 at 2.83 Å) and 4 Au (2 at 2.78 and 2 at 2.84 Å) [anticuboctahedron]", "Pd2": "8 Pd at 2.76 to 2.83 Å and 4 Au (1 at 2.78, 1 at 2.79 and 2 at 2.83 Å) [anticuboctahedron]", "Au": "12 Pd at 2.78 to 2.84 Å [anticuboctahedron]"}, "shortest_distances_of_other_pairs_Å": {"Au–Au": 3.97}, "lowest_mixture_of_other_formulas": [{"formula": "PdAu", "space_group": "I4_1/amd", "share_of_atoms": 0.5, "formation_energy_eV_per_atom": -0.111, "structure_is_from": "our own calculations"}, {"formula": "Pd", "share_of_atoms": 0.5}], "energy_above_that_mixture_meV_per_atom": 26}, "notes_on_the_results": {"notes": ["The crystal lies 27 meV per atom above another structure of this formula, one built by analogy with a form of Pd₃Cu, in space group I4/mmm. That structure has a formation energy of −0.056 eV per atom and 15.5 Å³ per atom, and is listed with 4 atoms in its primitive cell. On its own mesh of k-points, that structure's gap is zero in r²SCAN.", "DFT often gives a metal weak moments that the real one lacks, so this one's may not be real."]}, "run_times": {"relaxation_and_ground_state": ["The learned potential PET-MAD, first guess at the structure, which DFT may not use (8 atoms): 14 s on 4 vCPUs (Intel Xeon).", "r²SCAN single point, 6 runs (8 atoms): from 16 s (256 k-points, light settings) to 32 s (720 k-points) on 4 vCPUs (Intel Xeon), summing to 2.4 min.", "r²SCAN single point, 2 runs (spin-polarised): 20 s (8 atoms, 720 k-points) and 25 s (16 atoms, 128 k-points, light settings) on 16 vCPUs (Intel Xeon).", "r²SCAN relaxation, 2 runs (8 atoms): 22 s (720 k-points, 7 steps) and 31 s (300 k-points, spin-polarised, 6 steps) on 16 vCPUs (Intel Xeon).", "r²SCAN single point, 3 runs (8 atoms, 256 k-points, spin-polarised, light settings): 3.3 to 4.7 min each on 4 vCPUs (Intel Xeon), summing to 12 min.", "r²SCAN single point, 11 runs (16 atoms, 128 k-points, spin-polarised, light settings): 32 to 92 s each on 16 vCPUs (Intel Xeon), summing to 9.7 min.", "r²SCAN single point with band energies (8 atoms, 720 k-points, bands at 280 k-points, spin-polarised): 46 s on 16 vCPUs (Intel Xeon).", "r²SCAN single point with density of states (8 atoms, 192 k-points, 1,536-point k-mesh for the density of states, spin-polarised): 16 s on 16 vCPUs (Intel Xeon).", "r²SCAN+SOC single point with density of states (8 atoms, 192 k-points, 1,536-point k-mesh for the density of states): 35 s on 16 vCPUs (Intel Xeon).", "Together these used 4.4 vCPU-hours."]}}